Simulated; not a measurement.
{"formula": "SrRu2O6", "space_group": "P-31m", "property": "shifts of the vibrations at Γ with pressure", "method": {"name": "harmonic modes at Γ, from force constants by displacements in r²SCAN, in cells with 2% less and more volume, with the shape and atoms relaxed, in the same magnetic order", "program": "The DFT code, with our own scripts for the modes and their slopes", "known_error": "We haven't tested a magnet's slopes against measurement, but in 14 insulators without moments, half of 62 measured slopes, all under 10 cm⁻¹ per GPa, were met within 0.4."}, "notes": ["A Grüneisen parameter is −d ln ν/d ln V, and a slope is that times the frequency over the bulk modulus, both at zero pressure and 0 K.", "In our tests, two codes' Grüneisen parameters differed by up to 0.15 for lines above 170 cm⁻¹, and mostly by up to 0.4 for those from 90 to 150, and none under 90 was compared. For a line near 90 cm⁻¹ that pressure softens fast, they were −5.9 and −4.4.", "Polar modes are taken at their transverse frequencies.", "The remaining notes are on the crystal's structure and ground state.", "r²SCAN can choose the wrong magnetic order, or give one to a crystal that really has none."], "caution": "The crystal's structure or ground state is in some doubt; see the notes after the results.", "values": {"highest_mode_slope_cm-1_per_GPa": 3.8, "highest_mode_gruneisen_parameter": 0.53, "least_gruneisen_parameter_of_modes_from_50_cm-1": -0.3, "modes": [{"frequency_cm-1": 127, "symmetry": "Eu", "allowed_in": "infrared", "gruneisen_parameter": 3.3, "slope_cm-1_per_GPa": 4.5, "kinetic_energy_and_motion": "Sr 77%, Ru 15%"}, {"frequency_cm-1": 128, "symmetry": "A2u", "allowed_in": "infrared", "gruneisen_parameter": -0.3, "slope_cm-1_per_GPa": -0.4, "kinetic_energy_and_motion": "Sr 62%, O 32%"}, {"frequency_cm-1": 171, "symmetry": "A2g", "allowed_in": "neither Raman nor infrared", "gruneisen_parameter": 0.19, "slope_cm-1_per_GPa": 0.4, "kinetic_energy_and_motion": "Ru 97%"}, {"frequency_cm-1": 220, "symmetry": "Eg", "allowed_in": "Raman", "gruneisen_parameter": -0.25, "slope_cm-1_per_GPa": -0.6, "kinetic_energy_and_motion": "O 90%"}, {"frequency_cm-1": 247, "symmetry": "A2u", "allowed_in": "infrared", "gruneisen_parameter": 1.18, "slope_cm-1_per_GPa": 3.2, "kinetic_energy_and_motion": "O 71%, Sr 15%"}, {"frequency_cm-1": 304, "symmetry": "Eu", "allowed_in": "infrared", "gruneisen_parameter": -0.11, "slope_cm-1_per_GPa": -0.4, "kinetic_energy_and_motion": "O 86%"}, {"frequency_cm-1": 329, "symmetry": "A1g", "allowed_in": "Raman", "gruneisen_parameter": 0.19, "slope_cm-1_per_GPa": 0.7, "kinetic_energy_and_motion": "O 100%"}, {"frequency_cm-1": 334, "symmetry": "Eg", "allowed_in": "Raman", "gruneisen_parameter": 0.47, "slope_cm-1_per_GPa": 1.7, "kinetic_energy_and_motion": "Ru 77%, O 23%"}, {"frequency_cm-1": 468, "symmetry": "Eu", "allowed_in": "infrared", "gruneisen_parameter": 1.03, "slope_cm-1_per_GPa": 5.2, "kinetic_energy_and_motion": "O 83%, Ru 17%; stretches Ru–O"}, {"frequency_cm-1": 476, "symmetry": "A2g", "allowed_in": "neither Raman nor infrared", "gruneisen_parameter": 1.0, "slope_cm-1_per_GPa": 5.2, "kinetic_energy_and_motion": "O 97%; stretches Ru–O"}, {"frequency_cm-1": 508, "symmetry": "Eu", "allowed_in": "infrared", "gruneisen_parameter": 1.01, "slope_cm-1_per_GPa": 5.5, "kinetic_energy_and_motion": "O 98%; stretches Ru–O"}, {"frequency_cm-1": 540, "symmetry": "A2u", "allowed_in": "infrared", "gruneisen_parameter": 0.52, "slope_cm-1_per_GPa": 3.1, "kinetic_energy_and_motion": "O 72%, Ru 28%; stretches Ru–O"}, {"frequency_cm-1": 542, "symmetry": "Eg", "allowed_in": "Raman", "gruneisen_parameter": 0.67, "slope_cm-1_per_GPa": 4.0, "kinetic_energy_and_motion": "O 99%; stretches Ru–O"}, {"frequency_cm-1": 581, "symmetry": "Eg", "allowed_in": "Raman", "gruneisen_parameter": 0.88, "slope_cm-1_per_GPa": 5.6, "kinetic_energy_and_motion": "O 88%; stretches Ru–O"}, {"frequency_cm-1": 649, "symmetry": "A1g", "allowed_in": "Raman", "gruneisen_parameter": 0.69, "slope_cm-1_per_GPa": 4.9, "kinetic_energy_and_motion": "O 100%; stretches Ru–O"}, {"frequency_cm-1": 650, "symmetry": "A1u", "allowed_in": "neither Raman nor infrared", "gruneisen_parameter": 0.53, "slope_cm-1_per_GPa": 3.8, "kinetic_energy_and_motion": "O 100%; stretches Ru–O"}], "bulk_modulus_GPa": 92, "percent_change_of_axes_for_1_percent_of_volume": {"a": 0.13, "c": 0.74}}, "structure": {"cell": {"a": 5.216, "c": 5.254}, "sites": [["Sr", "1a", 0, 0, 0], ["Ru", "2d", "1/3", "2/3", 0.5], ["O", "6k", 0.379, 0, 0.2998]], "relaxed_in": "r²SCAN", "starting_structure": "a calculated one from the Materials Project"}, "ground_state": {"method": "r²SCAN", "program": "dft", "energy_above_hull_meV_per_atom": 0, "magnetic_order": "antiferromagnetic"}, "notes_on_the_results": {"notes": ["A separate calculation of its harmonic spectrum, by frozen waves, found no imaginary mode at its own wavevectors.", "The remaining notes are on the crystal's structure and ground state.", "Without a U, the gap in r²SCAN of a compound with moments on an open d shell can be several times too narrow.", "The ground state leaves out spin–orbit coupling, which is strong on Ru, and can change or remove the moments, and with them the order and any gap."]}, "run_times": {"this_property": ["r²SCAN relaxation in a fixed cell, 5 runs (18 atoms, 196 k-points, spin-polarised): from 11 s (2 steps) to 42 s (3 steps) on 16 vCPUs (AMD EPYC), summing to 2.1 min.", "r²SCAN finite-difference Γ-point phonons with their ground state, 3 runs (18 atoms, 108 k-points, spin-polarised): 3.1 to 4.4 min each on 16 vCPUs (AMD EPYC), summing to 11 min.", "Together these used 3.5 vCPU-hours."]}}